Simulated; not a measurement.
{"series": "Responses to fields and strains: ZrO2 with n Si on cation sites, in a cell of 32 formula units, stress-free", "what_changes": "the number n", "about": "These values are gathered from the members' own records, and the series may have further members that aren't given here. A pair of members is compared in the methods that have both. The methods disagree on it if two put it in opposite orders, each by more than any stated margin, and it's otherwise too close to tell if one is within that margin. Signs are counted likewise. A percentage is null where the mean size is within the margin. Agreement between methods doesn't show that they're right.", "quantities": [{"quantity": "the polar phase's mean static permittivity", "methods_and_checks": ["DFT, for one domain at 0 K, from structures that the learned potential PET-MAD proposed. Each functional has its own relaxations. Against measurements, the static permittivity of stress-free cells in r²SCAN+rVV10 had errors of −31 to +145% (8 values) in HfO2 and its alloys and −11 to +27% (6 values) in ZrO2 and its alloys."], "members": [{"member": "n = 0 (Zr32O64)", "r²SCAN+rVV10": 25.0, "r²SCAN": 25.8, "PBEsol": 26.4, "LDA": 24.5, "HSE06": 24.8}, {"member": "n = 1 (Zr31SiO64)", "r²SCAN+rVV10": 26.1, "r²SCAN": 26.8, "PBEsol": 28.0, "LDA": 25.6, "HSE06": 25.6}, {"member": "n = 2 (Zr30Si2O64)", "note": "In r²SCAN and HSE06 the polar cell lies 26 to 27% of the way from the pure phase to the tetragonal phase, so its piezoelectric constants can be far from an undistorted one's.", "r²SCAN+rVV10": 26.8, "r²SCAN": 27.8, "PBEsol": 27.9, "LDA": 26.4, "HSE06": 26.8}, {"member": "n = 3 (Zr29Si3O64)", "note": "No value in r²SCAN+rVV10. It relaxed to a structure nearer to the tetragonal phase."}, {"member": "n = 4 (Zr28Si4O64)", "note": "No value in r²SCAN+rVV10. It relaxed to a structure nearer to the tetragonal phase."}, {"member": "n = 6 (Zr26Si6O64)", "note": "No value in r²SCAN+rVV10. It relaxed to a structure nearer to the tetragonal phase."}], "agreement": {"margin": 0.3, "all methods": {"on_each_member's_sign": {"agree": 3, "disagree": 0}, "on_each_pair's_order": {"agree": 2, "disagree": 0, "too_close_to_tell": 1}}, "r²SCAN against r²SCAN+rVV10": {"on_each_member's_sign": {"agree": 3, "disagree": 0}, "on_each_pair's_order": {"agree": 3, "disagree": 0}, "mean_difference": 0.833, "mean_absolute_difference_as_percent_of_the_mean_size": 3.2, "mean_absolute_difference_in_changes_between_members_as_percent_of_their_mean_size": 16.7}, "PBEsol against r²SCAN+rVV10": {"on_each_member's_sign": {"agree": 3, "disagree": 0}, "on_each_pair's_order": {"agree": 2, "disagree": 0, "too_close_to_tell": 1}, "mean_difference": 1.47, "mean_absolute_difference_as_percent_of_the_mean_size": 5.6, "mean_absolute_difference_in_changes_between_members_as_percent_of_their_mean_size": 44.4}, "LDA against r²SCAN+rVV10": {"on_each_member's_sign": {"agree": 3, "disagree": 0}, "on_each_pair's_order": {"agree": 3, "disagree": 0}, "mean_difference": -0.467, "mean_absolute_difference_as_percent_of_the_mean_size": 1.8, "mean_absolute_difference_in_changes_between_members_as_percent_of_their_mean_size": 5.6}, "HSE06 against r²SCAN+rVV10": {"on_each_member's_sign": {"agree": 3, "disagree": 0}, "on_each_pair's_order": {"agree": 3, "disagree": 0}, "mean_difference": -0.233, "mean_absolute_difference_as_percent_of_the_mean_size": 0.9, "mean_absolute_difference_in_changes_between_members_as_percent_of_their_mean_size": 27.8}}}, {"quantity": "the polar phase's e33, in C/m²", "methods_and_checks": ["DFT, for one domain at 0 K, from structures that the learned potential PET-MAD proposed. Each functional has its own relaxations. Signs are for an axis along the polarisation, as counted from the fluorite structure. This quantity wasn't checked against measurements in HfO2 or ZrO2."], "members": [{"member": "n = 0 (Zr32O64)", "r²SCAN+rVV10": -1.66, "r²SCAN": -1.48, "PBEsol": -1.56, "LDA": -1.78, "HSE06": -1.41}, {"member": "n = 1 (Zr31SiO64)", "r²SCAN+rVV10": -1.83, "r²SCAN": -1.68, "PBEsol": -1.66, "LDA": -1.86, "HSE06": -1.6}, {"member": "n = 2 (Zr30Si2O64)", "note": "In r²SCAN and HSE06 the polar cell lies 26 to 27% of the way from the pure phase to the tetragonal phase, so its piezoelectric constants can be far from an undistorted one's.", "r²SCAN+rVV10": -1.63, "r²SCAN": -1.6, "PBEsol": -1.58, "LDA": -1.65, "HSE06": -1.73}, {"member": "n = 3 (Zr29Si3O64)", "note": "No value in r²SCAN+rVV10. It relaxed to a structure nearer to the tetragonal phase."}, {"member": "n = 4 (Zr28Si4O64)", "note": "No value in r²SCAN+rVV10. It relaxed to a structure nearer to the tetragonal phase."}, {"member": "n = 6 (Zr26Si6O64)", "note": "No value in r²SCAN+rVV10. It relaxed to a structure nearer to the tetragonal phase."}], "agreement": {"margin": 0.015, "all methods": {"on_each_member's_sign": {"agree": 3, "disagree": 0}, "on_each_pair's_order": {"agree": 1, "disagree": 2}}, "r²SCAN against r²SCAN+rVV10": {"on_each_member's_sign": {"agree": 3, "disagree": 0}, "on_each_pair's_order": {"agree": 2, "disagree": 1}, "mean_difference": 0.12, "mean_absolute_difference_as_percent_of_the_mean_size": 7.0, "mean_absolute_difference_in_changes_between_members_as_percent_of_their_mean_size": 75.0}, "PBEsol against r²SCAN+rVV10": {"on_each_member's_sign": {"agree": 3, "disagree": 0}, "on_each_pair's_order": {"agree": 2, "disagree": 1}, "mean_difference": 0.107, "mean_absolute_difference_as_percent_of_the_mean_size": 6.2, "mean_absolute_difference_in_changes_between_members_as_percent_of_their_mean_size": 60.0}, "LDA against r²SCAN+rVV10": {"on_each_member's_sign": {"agree": 3, "disagree": 0}, "on_each_pair's_order": {"agree": 3, "disagree": 0}, "mean_difference": -0.0567, "mean_absolute_difference_as_percent_of_the_mean_size": 3.3, "mean_absolute_difference_in_changes_between_members_as_percent_of_their_mean_size": 50.0}, "HSE06 against r²SCAN+rVV10": {"on_each_member's_sign": {"agree": 3, "disagree": 0}, "on_each_pair's_order": {"agree": 1, "disagree": 2}, "mean_difference": 0.127, "mean_absolute_difference_as_percent_of_the_mean_size": 11.3, "mean_absolute_difference_in_changes_between_members_as_percent_of_their_mean_size": 175.0}}}, {"quantity": "the polar phase's d33 with its plane clamped, in pm/V", "methods_and_checks": ["DFT, for one domain at 0 K, from structures that the learned potential PET-MAD proposed. Each functional has its own relaxations. Signs are for an axis along the polarisation, as counted from the fluorite structure. This quantity wasn't checked against measurements in HfO2 or ZrO2."], "members": [{"member": "n = 0 (Zr32O64)", "r²SCAN+rVV10": -4.43, "r²SCAN": -3.9, "PBEsol": -4.29, "LDA": -4.76, "HSE06": -3.56}, {"member": "n = 1 (Zr31SiO64)", "r²SCAN+rVV10": -4.96, "r²SCAN": -4.51, "PBEsol": -4.58, "LDA": -4.96, "HSE06": -4.16}, {"member": "n = 2 (Zr30Si2O64)", "note": "In r²SCAN and HSE06 the polar cell lies 26 to 27% of the way from the pure phase to the tetragonal phase, so its piezoelectric constants can be far from an undistorted one's. The polar phase's softest strain has a modulus of 32 GPa in r²SCAN+rVV10, 18 GPa in r²SCAN, 30 GPa in PBEsol, 38 GPa in LDA and 4 GPa in HSE06, so the constants d that involve it are uncertain.", "r²SCAN+rVV10": -4.56, "r²SCAN": -4.85, "PBEsol": -4.53, "LDA": -4.39, "HSE06": -9.09}, {"member": "n = 3 (Zr29Si3O64)", "note": "No value in r²SCAN+rVV10. It relaxed to a structure nearer to the tetragonal phase."}, {"member": "n = 4 (Zr28Si4O64)", "note": "No value in r²SCAN+rVV10. It relaxed to a structure nearer to the tetragonal phase."}, {"member": "n = 6 (Zr26Si6O64)", "note": "No value in r²SCAN+rVV10. It relaxed to a structure nearer to the tetragonal phase."}], "agreement": {"margin": 0.05, "all methods": {"on_each_member's_sign": {"agree": 3, "disagree": 0}, "on_each_pair's_order": {"agree": 1, "disagree": 2}}, "r²SCAN against r²SCAN+rVV10": {"on_each_member's_sign": {"agree": 3, "disagree": 0}, "on_each_pair's_order": {"agree": 2, "disagree": 1}, "mean_difference": 0.23, "mean_absolute_difference_as_percent_of_the_mean_size": 9.1, "mean_absolute_difference_in_changes_between_members_as_percent_of_their_mean_size": 154.7}, "PBEsol against r²SCAN+rVV10": {"on_each_member's_sign": {"agree": 3, "disagree": 0}, "on_each_pair's_order": {"agree": 2, "disagree": 0, "too_close_to_tell": 1}, "mean_difference": 0.183, "mean_absolute_difference_as_percent_of_the_mean_size": 3.9, "mean_absolute_difference_in_changes_between_members_as_percent_of_their_mean_size": 66.0}, "LDA against r²SCAN+rVV10": {"on_each_member's_sign": {"agree": 3, "disagree": 0}, "on_each_pair's_order": {"agree": 2, "disagree": 1}, "mean_difference": -0.0533, "mean_absolute_difference_as_percent_of_the_mean_size": 3.6, "mean_absolute_difference_in_changes_between_members_as_percent_of_their_mean_size": 94.3}, "HSE06 against r²SCAN+rVV10": {"on_each_member's_sign": {"agree": 3, "disagree": 0}, "on_each_pair's_order": {"agree": 2, "disagree": 1}, "mean_difference": -0.953, "mean_absolute_difference_as_percent_of_the_mean_size": 44.4, "mean_absolute_difference_in_changes_between_members_as_percent_of_their_mean_size": 1018.9}}}, {"quantity": "the tetragonal phase's mean static permittivity", "methods_and_checks": ["DFT, for one domain at 0 K, from structures that the learned potential PET-MAD proposed. Each functional has its own relaxations. Against measurements, the static permittivity of stress-free cells in r²SCAN+rVV10 had errors of −31 to +145% (8 values) in HfO2 and its alloys and −11 to +27% (6 values) in ZrO2 and its alloys."], "members": [{"member": "n = 0 (Zr32O64)", "r²SCAN+rVV10": 48.7, "r²SCAN": 56.8, "PBEsol": 51.5, "LDA": 40.2, "HSE06": 52.3}, {"member": "n = 1 (Zr31SiO64)", "r²SCAN+rVV10": 41.7, "r²SCAN": 48.1, "PBEsol": 43.6, "LDA": 34.0, "HSE06": 45.3}, {"member": "n = 2 (Zr30Si2O64)", "note": "In r²SCAN and HSE06 the tetragonal cell has distorted with the cell's own period, and only 73% of the Hf and Zr that could have eight bonds keep them. That can halve its permittivity. The other methods are in a less distorted form.", "r²SCAN+rVV10": 41.5, "r²SCAN": 48.2, "PBEsol": 45.1, "LDA": 34.1, "HSE06": 49.6}, {"member": "n = 3 (Zr29Si3O64)", "note": "In r²SCAN+rVV10, r²SCAN, PBEsol and HSE06 the tetragonal cell has distorted with the cell's own period, and only 59 to 76% of the Hf and Zr that could have eight bonds keep them. That can halve its permittivity. The other methods are in a less distorted form. In r²SCAN+rVV10 the tetragonal cell would deform if it were wholly free, so its permittivity is only that of a held cell. The other methods weren't tested for that.", "PBEsol": 44.3, "LDA": 31.9, "HSE06": 34.7}, {"member": "n = 4 (Zr28Si4O64)", "note": "In every method the tetragonal cell has distorted with the cell's own period, and only 46 to 54% of the Hf and Zr that could have eight bonds keep them. That can halve its permittivity.", "r²SCAN+rVV10": 28.0, "r²SCAN": 28.5, "PBEsol": 30.0, "LDA": 27.3, "HSE06": 27.4}, {"member": "n = 6 (Zr26Si6O64)", "note": "In every method the tetragonal cell has distorted with the cell's own period, and only 35 to 54% of the Hf and Zr that could have eight bonds keep them. That can halve its permittivity.", "r²SCAN+rVV10": 25.3, "r²SCAN": 24.6, "PBEsol": 28.1, "LDA": 26.2, "HSE06": 22.8}]}, {"quantity": "the monoclinic phase's mean static permittivity", "methods_and_checks": ["DFT, for one domain at 0 K, from structures that the learned potential PET-MAD proposed. Each functional has its own relaxations. Against measurements, the static permittivity of stress-free cells in r²SCAN+rVV10 had errors of −31 to +145% (8 values) in HfO2 and its alloys and −11 to +27% (6 values) in ZrO2 and its alloys."], "members": [{"member": "n = 0 (Zr32O64)", "r²SCAN+rVV10": 19.8, "r²SCAN": 20.1, "PBEsol": 20.6, "LDA": 19.5, "HSE06": 19.2}, {"member": "n = 1 (Zr31SiO64)", "r²SCAN+rVV10": 19.2, "r²SCAN": 19.5, "PBEsol": 20.1, "LDA": 19.9, "HSE06": 18.8}, {"member": "n = 2 (Zr30Si2O64)", "r²SCAN+rVV10": 18.7, "r²SCAN": 19.1, "PBEsol": 19.5, "LDA": 18.5, "HSE06": 18.4}, {"member": "n = 3 (Zr29Si3O64)", "note": "No value in r²SCAN+rVV10. It distorted past our own limits for counting it as that phase."}, {"member": "n = 4 (Zr28Si4O64)", "note": "In r²SCAN+rVV10, r²SCAN and HSE06 the monoclinic cell lies 25 to 35% of the way from the pure phase to the polar phase or the tetragonal phase, so its permittivity can be far from an undistorted one's. Of two searches for the stress-free monoclinic phase, before any neutral vacancy was added, the less distorted cell was kept, which lay 35% of the way to another phase or variant. The other, at 41%, was 3 meV per formula unit lower in r²SCAN+rVV10.", "r²SCAN+rVV10": 21.7, "r²SCAN": 21.8, "PBEsol": 21.1, "LDA": 19.7, "HSE06": 21.2}, {"member": "n = 6 (Zr26Si6O64)", "note": "In r²SCAN+rVV10, r²SCAN and PBEsol the monoclinic cell lies 25 to 27% of the way from the pure phase to the polar phase, so its permittivity can be far from an undistorted one's. Of two searches for the stress-free monoclinic phase, before any neutral vacancy was added, the less distorted cell was kept, which lay 27% of the way to another phase or variant. The other, at 29%, was 6 meV per formula unit lower in r²SCAN+rVV10.", "r²SCAN+rVV10": 20.4, "r²SCAN": 20.6, "PBEsol": 20.7, "LDA": 19.3, "HSE06": 20.5}], "agreement": {"margin": 0.2, "all methods": {"on_each_member's_sign": {"agree": 5, "disagree": 0}, "on_each_pair's_order": {"agree": 5, "disagree": 2, "too_close_to_tell": 3}}, "r²SCAN against r²SCAN+rVV10": {"on_each_member's_sign": {"agree": 5, "disagree": 0}, "on_each_pair's_order": {"agree": 10, "disagree": 0}, "mean_difference": 0.26, "mean_absolute_difference_as_percent_of_the_mean_size": 1.3, "mean_absolute_difference_in_changes_between_members_as_percent_of_their_mean_size": 9.7}, "PBEsol against r²SCAN+rVV10": {"on_each_member's_sign": {"agree": 5, "disagree": 0}, "on_each_pair's_order": {"agree": 9, "disagree": 0, "too_close_to_tell": 1}, "mean_difference": 0.44, "mean_absolute_difference_as_percent_of_the_mean_size": 3.4, "mean_absolute_difference_in_changes_between_members_as_percent_of_their_mean_size": 48.6}, "LDA against r²SCAN+rVV10": {"on_each_member's_sign": {"agree": 5, "disagree": 0}, "on_each_pair's_order": {"agree": 5, "disagree": 2, "too_close_to_tell": 3}, "mean_difference": -0.58, "mean_absolute_difference_as_percent_of_the_mean_size": 4.3, "mean_absolute_difference_in_changes_between_members_as_percent_of_their_mean_size": 87.5}, "HSE06 against r²SCAN+rVV10": {"on_each_member's_sign": {"agree": 5, "disagree": 0}, "on_each_pair's_order": {"agree": 10, "disagree": 0}, "mean_difference": -0.34, "mean_absolute_difference_as_percent_of_the_mean_size": 1.9, "mean_absolute_difference_in_changes_between_members_as_percent_of_their_mean_size": 22.2}}}]}